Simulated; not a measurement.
{"formula": "Cs2PdI2Br2", "space_group": "Pmm2", "property": "electric field gradients and quadrupole couplings", "method": {"name": "r²SCAN+rVV10", "program": "dft", "known_error": "In our tests on 74 crystals, 83 quadrupole couplings of various elements lay typically 10% from the measured ones, and within 25% four times in five, though small ones can be far off."}, "notes": ["The gradients are for atoms at rest. Vzz is the tensor's principal value of largest size. A coupling is the size of eQVzz/h, for the isotope's tabulated quadrupole moment Q (Stone, IAEA, INDC(NDS)-0833, 2021). A site's number counts its element's sites in the structure's order.", "Spin–orbit coupling is left out, which can move the gradients at and beside I. In our tests it moved some heavy elements' by next to nothing, and Bi's in Bi₂Se₃ by over half.", "The remaining notes are on the crystal's structure and ground state.", "In our tests on compounds of Rh, Ir, Pd, Pt or Au with oxygen or a halogen, the gap in r²SCAN+rVV10 was typically 30 to 50% narrower than HSE06's, which may itself be too wide.", "With spin–orbit coupling a gap in r²SCAN+rVV10 is usually too narrow, so it needn't be nearer the real one than the gap without."], "caution": "Some of these results are doubtful; see the notes after them.", "values": {"sites": {"Cs1": {"Vzz_1e21_V_per_m2": 3.54, "asymmetry": 0.98, "isotope": "133Cs", "quadrupole_coupling_size_MHz": 0.293, "highest_NQR_line_MHz": 0.056}, "Cs2": {"Vzz_1e21_V_per_m2": 3.82, "asymmetry": 0.73, "isotope": "133Cs", "quadrupole_coupling_size_MHz": 0.317, "highest_NQR_line_MHz": 0.064}, "Pd": {"Vzz_1e21_V_per_m2": null}, "I": {"Vzz_1e21_V_per_m2": 59.7, "asymmetry": 0.17, "isotope": "127I", "quadrupole_coupling_size_MHz": 992, "highest_NQR_line_MHz": 296}, "Br": {"Vzz_1e21_V_per_m2": 33.5, "asymmetry": 0.22, "Vzz_axis": "towards a neighbouring Pd", "isotope": "79Br", "quadrupole_coupling_size_MHz": 250, "highest_NQR_line_MHz": 126}}}, "structure": {"cell": {"a": 4.92, "b": 7.968, "c": 7.965}, "sites": [["Cs", "1a", 0, 0, 0], ["Cs", "1b", 0, 0.5, 0.4408], ["Pd", "1c", 0.5, 0, 0.4731], ["I", "2h", 0.5, 0.2324, 0.7043], ["Br", "2h", 0.5, 0.2209, 0.251]], "relaxed_in": "r²SCAN+rVV10", "starting_structure": "a calculated one from the Open Quantum Materials Database"}, "ground_state": {"method": "r²SCAN+rVV10", "program": "dft", "energy_above_hull_meV_per_atom": 54, "magnetic_order": "none"}, "notes_on_the_results": {"notes": ["In 10²¹ V/m², Vzz comes out as −16.7 (asymmetry 0.00) at Pd. That isn't given as a value, since it's what is left of large parts that cancel, on which our codes have disagreed.", "By Löwdin's projections, Br's p orbital along the axis of Vzz holds 1.63 electrons, and the two across it 1.86 each on average. These counts move charge from anions to cations, so they compare only between sites with like neighbours, and to about 0.03 electron. In our tests such counts followed large changes of a gradient, but not always those of about 10%.", "Where the asymmetry is near 1, Vzz's sign and axis say little."]}, "run_times": {"this_property": ["r²SCAN+rVV10 single point with electric field gradients (7 atoms, 128 k-points): 33 s on 4 vCPUs (Intel Xeon).", "r²SCAN+rVV10 single point (7 atoms, 128 k-points): 48 s on 4 vCPUs (Intel Xeon).", "Together these used 5.4 vCPU-minutes."]}}